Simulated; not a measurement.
{"formula": "LaCrO3", "space_group": "Pnma", "property": "magnetocrystalline anisotropy and orbital moments", "method": {"name": "r²SCAN with spin–orbit coupling, in the projected form, by second variation, without the spins' canting", "program": "dft", "known_error": "On insulators with first-row d³ or high-spin d⁵ ions in our tests, it missed the measured anisotropy by up to 0.35 meV per magnetic atom. On eight of those in the DFT code, second variation missed by up to 0.13 meV, which was half of that crystal's measured value, and gave the wrong sign for one with a tiny anisotropy. r²SCAN has no unique form for spins that can tilt. On 60 random magnets with small cells, in the DFT code but with older PAW data and coarser k-meshes, the spin–orbit part in its multicollinear form, which we trust less, differed from the projected form's by a median of 21%, and had the other sign for 6."}, "notes": ["In the calculated order, spins are opposed in all of the Cr–Cr pairs at 3.89 Å and in none at 5.50 Å. The real crystal's pattern can be another.", "Spin–orbit coupling is added to the collinear state by second variation. In r²SCAN the spin moments within atomic spheres are Cr ±2.33 μB. This calculation leaves out the U, so its moments and gap differ from the ground state's. Without spin–orbit coupling, and on a rough k-mesh, the gap is about 2.5 eV.", "The anisotropy is for 0 K, and includes the dipolar energy. We haven't tested the orbital moments against measurements.", "The remaining notes are on the crystal's structure and ground state.", "In our tests on oxides, the gap in r²SCAN with a U missed measured ones by 0.5 eV on average, and was about as often too wide as too narrow.", "r²SCAN+U can choose the wrong magnetic order, or give one to a crystal that really has none."], "caution": "Some of these results are doubtful; see the notes after them.", "structure": {"cell": {"a": 5.498, "b": 7.775, "c": 5.518}, "sites": [["La", "4c", 0.024, 0.25, 0.4949], ["Cr", "4a", 0, 0, 0], ["O", "4c", 0.4903, 0.25, 0.5688], ["O", "8d", 0.2222, 0.5367, 0.7225]], "relaxed_in": "r²SCAN+U (U = 1 eV on Cr)", "starting_structure": "a measured one from the Crystallography Open Database"}, "values": {"anisotropy_constant_MJ_per_m3": 0.019, "anisotropy_energy_meV_per_magnetic_atom": 0.007, "easy_axis": "a", "hard_axis": "c", "direction_is_clear_of_the_known_error": false, "orbital_moments_μB": {"spins along a": {"Cr": -0.022}, "spins along b": {"Cr": -0.022}}}, "ground_state": {"method": "r²SCAN+U", "program": "dft", "energy_above_hull_meV_per_atom": 0, "magnetic_order": "antiferromagnetic"}, "notes_on_the_results": {"notes": ["The easiest direction comes out as a. Spins along b cost 0.0070 meV per magnetic atom more, and along c, the hardest, 0.0171. The barrier between the first two is K = 0.0190 MJ/m³, to within about 0.0004 from the k-points and their smearing. K is less than semilocal functionals usually miss by in an insulator, so which direction is easier isn't settled.", "In meV per magnetic atom, the energy along b less that along a is made of +0.0070 from spin–orbit coupling in second variation and +0.0000 from the dipolar fields between the atoms (without a sample's shape). Half the change in each element's spin–orbit energy is La +0.0000, Cr +0.0071, O −0.0001. That splits what two elements cause together equally between them, and would add up to the first part if second order were exact.", "Orbital moments are means over a site's atoms, projected on orthogonalised (Löwdin) atomic orbitals, in second variation, and positive where parallel to the atom's spin.", "The dipolar part is summed over the spin density of the run without spin–orbit coupling. It leaves out each atom's field on itself, taking an atom to be all the points that lie nearest to it. With touching spheres as the atoms, it would be +0.0005 meV per magnetic atom, in place of +0.0000.", "In its projected form, r²SCAN sees the spin density only along the direction that is being tested, so a tilt of the spins away from that direction has no exchange field. Symmetry lets the spins cant when they lie along some of these directions. The projected form leaves out the energy of that canting, which can exceed the whole anisotropy, and reverse its sign. Second variation in the multicollinear form, which includes canting but can also give an ion a false anisotropy, above all one of spin ½, would make the whole energy along b less that along a −0.0034 meV per magnetic atom, in place of +0.0070, and b the easiest direction.", "The finest k-mesh has 432 points, with a smearing of 0.05 eV. The directions are compared by their free energies at that smearing. The PAW data and the cutoff, of 594 eV, are the defaults of the DFT code."]}, "run_times": {"this_property": ["r²SCAN single point (20 atoms, 54 k-points, spin-polarised): 54 s on 4 vCPUs (Intel Xeon).", "NumPy and SciPy, dipolar sum over the spin density: 20 s on 4 vCPUs (Intel Xeon).", "r²SCAN single point with force-theorem magnetic anisotropy, continued from the converged state, 2 runs (20 atoms, 54 k-points, 432-point k-mesh for the non-self-consistent bands, spin-polarised): 6.3 to 7.8 min each on 4 vCPUs (Intel Xeon).", "Together these used 61 vCPU-minutes."]}}